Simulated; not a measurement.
{"what": "the Si 2p and O 1s XPS lines at a defect", "defect": "Si in place of Hf", "place": "3.2 Å from the electrode's outer plane at interface 1, in the monoclinic HfO₂", "stack": "monoclinic HfO₂(010) between Pt(111) electrodes", "series": ["XPS lines: Si in place of the oxide's cation at the interface, for monoclinic HfO₂ between electrodes, by the electrode"], "model": "The clean cell has 248 atoms and an area of 107 Å², with sides of 11.0 and 10.2 Å. It repeats the electrode and the oxide with no vacuum, so it's a shorted capacitor with two interfaces, whose outer planes of metal are 21.2 Å apart. The electrode is 5 atomic planes of fcc Pt(111). It's strained by +2.0% and −2.7% in the plane, to fit the oxide, which has r²SCAN's lattice. The oxide has its exact formula, with no further oxygen for the electrode. From interface 1 to 2, its planes of 8 cations have 8, 16, 16, 16, 16, 16, 16 and 8 O atoms before, between and after them. The learned potential PET-MAD annealed its faces from 2200 K, with springs that kept the electrode whole and the layers from mixing. r²SCAN took the lowest of 3 such stacks, tried 28 local disturbances on it (none of the last round lowered it by over 0.06 eV), and relaxed its atoms and period. It is one model, and a real interface has many structures.", "method": "XPS binding energies by ΔSCF in VASP 6.6.1, with plane waves to 420 eV and PAW potentials, in the meta-GGA r²SCAN, the meta-GGA LAK and the GGA PBEsol, each self-consistent. A binding energy is the total energy with one core electron taken from one atom, less the ground state's, with the atoms held. The valence electrons relax about the hole. The hole is spherical and has no spin, and the other core electrons are frozen, so there are no multiplets, spin–orbit splittings, satellites or widths. The structures were relaxed beforehand in our DFT code's r²SCAN. The runs have the one k-point (¼, ¼, 0), 0.2 eV of Gaussian smearing and no spin. The electron goes to the Fermi level, so the cell stays neutral. The hole's periodic images are removed by this study's own model of a Gaussian charge between grounded plates, with the oxide's calculated optical permittivity. The metal's electrons screen the hole, partly on its own atom, whose gain is counted in the bands within about 1 eV of the Fermi level. Holes are made only in the metal and within about 5.5 Å of it, since in so small a cell a further one and its images can pull the oxide's conduction band down to the Fermi level. The defect has the lowest form that a search found near its site, from starts that were built by rule or proposed by learned potentials. It's named as it was built, and its bonds show what it became. Only a few of the added and near atoms have a hole. Most near ones were picked for a bond to an added atom or for the largest change of their potential in our DFT code, so they aren't typical. The Fermi level sets its charge. Its own images are removed by that model too, with the static permittivity and a charge that is fitted to the far atoms' levels. The PAW files are Hf_sv_GW, O, Pt_sv_GW and Si_GW. Where mixing didn't settle, a run went on by direct minimisation, and any error from FEXCP is that first try's.", "known_errors": "Against measurements, this study's HSE06 values (r²SCAN's at metals) were off on average by 0.32 eV (28.4%) in 55 shifts of atoms at interfaces or defects (with the right sign in 50 of the 51 of 0.3 eV or more), 0.33 eV (12.1%) in 16 shifts between layers (with the right sign in 16 of the 16 of 0.3 eV or more) and 0.42 eV (42% of a typical shift of 1 eV) in 38 lines counted from another element's or from a metal's Fermi level. Our marks are 25% with nine right signs in ten for each of the first two groups, and 0.5 eV for the third. By those, the first misses. Without GeO₂'s values, whose miss led us to change Ge's PAW file, the first group was 0.29 eV (26.6%) off, and the first misses. 49 more measured values have no calculated one. A measured peak's assignment to a bonding is itself often inferred, and some were measured on another shell, as Ga's and Ge's 3d. Of the shifts in the first two groups, Si's 36 were 0.20 eV (10.8%) off; O's 12 were 0.50 eV (32.1%) off. As a test of the frozen core, HSE06's shifts between gas molecules were set against all-electron ΔSCF in PySCF: Si 2p was, on average over 5 shifts, 0.26 eV (12%) too large; O 1s was, on average over 15 shifts, 0.02 eV (1%) off. The oxide's binding energies include this model's interface dipole, and are probably too high: against 18 measurements, such stacks' barriers for electrons in our DFT code's HSE06 were 0.8 eV off on average (25%) with oxidised interfaces and 1.3 eV (42%) with stoichiometric ones, mostly too low. In r²SCAN, in two stacks on Ru, a 4 × 4 mesh of k-points lowered the metal's line by 0.12 to 0.13 eV, which can be most of a metal atom's shift, and six of the oxide's by up to 0.06 eV (6% of a shift of 1 eV). In four stacks, twice the area moved eight of the oxide's lines by −0.07 to +0.12 eV. It raised most those whose hole draws part of an electron into the oxide, as happens where the barrier is low. ", "notes": ["With the defect, Si249 lies 1.4 Å from the site of Hf91, on which it was put."], "conventions": "A shift is positive where the binding energy is higher, and counts from a layer's mean line in the clean stack: O 1s from that of the monoclinic HfO₂(010). A mean line is that of the layer's regular inner atoms, with their mean initial state and the mean screening of up to three of them. In the oxide they are those 3 to 5.5 Å from the metal, which screens them more than it would a thick film, and so unevenly that this zero is uncertain by a few tenths of an eV. A shift's initial-state part is that of the core's Kohn–Sham level in the ground state, and its final-state part is the rest, which comes from how the hole is screened. Each binding energy is calculated as a difference from the same line in a gas, and put on an absolute scale by the measured Si 2p at 107.3 eV in SiH₄ (as given in Ozaki, arXiv:1607.05544, 2016) and O 1s at 539.9 eV in H₂O (as given in Huang, J. Chem. Theory Comput., 20, 7990, 2024). A shift uses no measured value. Bader charges are our DFT code's, in r²SCAN, without the hole. Atoms keep their numbers in the clean stack. A depth counts from the plane that divides two layers, which an interface's own atoms can lie on either side of. Added atoms follow the last. A change is an atom's binding energy with the defect, less its own in the clean stack. Places in Å count from the defect's centre, with z across the layers.", "mean_lines_of_the_clean_stack": [{"line": "O 1s", "layer": "monoclinic HfO₂(010)", "inner_atoms": 32, "of_which_a_hole_counts_in_the_mean": 3, "shift_eV": "the zero", "O 1s binding energy from the Fermi level, eV": {"r²SCAN": 530.21, "LAK": 530.18, "PBEsol": 530.38}, "standard_deviation_of_their_initial_state_shifts_in_PBEsol_eV": 0.23, "part of the line that is screening by the other layers, in the continuum model, eV": -0.31}], "the_same_atoms_in_the_clean_stack": [{"atom": "O99", "place": "4.1 Å into the monoclinic HfO₂(010) from the electrode's outer plane at interface 1", "bonds_angstrom": {"Hf116": 2.0, "Hf95": 2.051, "Hf91": 2.102}, "bond_angles_degrees": [104, 107, 113], "bader_charge": -1.29, "O 1s shift, eV": {"r²SCAN": -0.38, "LAK": -0.39, "PBEsol": -0.35}, "parts_of_PBEsol's_shift_eV": {"initial_state": -0.33, "final_state": -0.02}, "O 1s binding energy from the Fermi level, eV": {"r²SCAN": 529.83, "LAK": 529.79, "PBEsol": 530.03}, "its_gain_of_electrons_with_the_hole_in_r²SCAN": 0.0}, {"atom": "O106", "place": "4.3 Å into the monoclinic HfO₂(010) from the electrode's outer plane at interface 1", "bonds_angstrom": {"Hf96": 2.032, "Hf118": 2.045, "Hf114": 2.114}, "bond_angles_degrees": [105, 111, 114], "bader_charge": -1.32, "O 1s shift, eV": {"r²SCAN": -0.23, "LAK": -0.23, "PBEsol": -0.22}, "parts_of_PBEsol's_shift_eV": {"initial_state": -0.34, "final_state": 0.12}, "O 1s binding energy from the Fermi level, eV": {"r²SCAN": 529.98, "LAK": 529.95, "PBEsol": 530.16}, "its_gain_of_electrons_with_the_hole_in_r²SCAN": 0.0}], "with_the_defect": [{"place": "3.2 Å into the monoclinic HfO₂(010) from the electrode's outer plane at interface 1", "new_bonds_angstrom": {"O81–Si249": 1.69, "O87–Si249": 1.7, "O99–Si249": 1.68, "O101–Si249": 1.79, "O106–Si249": 1.75}, "broken_bonds_angstrom": {"Hf89–O111": 3.02}, "atoms_with_a_hole": [{"atom": "Si249", "which": "added", "place": "3.2 Å into the monoclinic HfO₂(010) from the electrode's outer plane at interface 1", "bonds_angstrom": {"O99": 1.682, "O81": 1.694, "O87": 1.703, "O106": 1.754, "O101": 1.787}, "bader_charge": 3.32, "Si 2p binding energy from the Fermi level, eV": {"r²SCAN": 102.4, "LAK": 102.54, "PBEsol": 102.22}, "its_gain_of_electrons_with_the_hole_in_r²SCAN": 0.0}, {"atom": "O99", "which": "bonded to the added Si", "place": "3.9 Å into the monoclinic HfO₂(010) from the electrode's outer plane at interface 1", "bonds_angstrom": {"Si249": 1.682, "Hf116": 2.062, "Hf95": 2.166}, "bond_angles_degrees": [102, 109, 149], "bader_charge": -1.49, "O 1s shift, eV": {"r²SCAN": 0.64, "LAK": 0.68, "PBEsol": 0.6}, "parts_of_PBEsol's_shift_eV": {"initial_state": 0.22, "final_state": 0.38}, "O 1s binding energy from the Fermi level, eV": {"r²SCAN": 530.85, "LAK": 530.86, "PBEsol": 530.97}, "its_gain_of_electrons_with_the_hole_in_r²SCAN": 0.0, "change_eV": {"r²SCAN": 1.02, "LAK": 1.07, "PBEsol": 0.95}, "parts_of_PBEsol's_change_eV": {"initial_state": 0.54, "final_state": 0.41}}, {"atom": "O106", "which": "bonded to the added Si", "place": "4.1 Å into the monoclinic HfO₂(010) from the electrode's outer plane at interface 1", "bonds_angstrom": {"Si249": 1.754, "Hf96": 2.165, "Hf118": 2.314, "Hf114": 2.345}, "bader_charge": -1.53, "O 1s shift, eV": {"r²SCAN": 1.14, "LAK": 1.17, "PBEsol": 1.06}, "parts_of_PBEsol's_shift_eV": {"initial_state": 0.75, "final_state": 0.31}, "O 1s binding energy from the Fermi level, eV": {"r²SCAN": 531.35, "LAK": 531.35, "PBEsol": 531.44}, "its_gain_of_electrons_with_the_hole_in_r²SCAN": 0.0, "change_eV": {"r²SCAN": 1.37, "LAK": 1.4, "PBEsol": 1.28}, "parts_of_PBEsol's_change_eV": {"initial_state": 1.08, "final_state": 0.2}}], "near_atoms_angstrom": {"Si249": [0.0, 0.0, 0.0], "O99": [-0.68, -1.36, 0.71], "O81": [1.25, 0.3, -1.1], "O87": [-1.25, -0.14, -1.15], "O106": [-0.76, 1.3, 0.9], "O101": [1.38, 0.17, 1.13], "Hf95": [-2.61, -1.49, -0.28], "Hf114": [1.07, 2.0, 2.18], "Hf93": [3.12, 0.95, -0.21], "Pt72": [1.45, -0.09, -3.13], "Hf96": [-1.22, 3.23, 0.02], "O111": [-3.2, -0.25, 1.29], "Pt68": [-1.27, -0.17, -3.23], "O123": [0.3, -1.41, 3.19], "O100": [0.73, 3.35, 0.72], "O110": [1.55, -2.84, 1.42], "Hf117": [2.3, -1.22, 2.49]}, "PBEsol's initial-state changes of the near atoms' lines, with no hole, eV": {"O99 1s": 0.54, "O81 1s": 0.3, "O87 1s": 0.03, "O106 1s": 1.08, "O101 1s": 0.43, "Hf95 4f": 0.23, "Hf114 4f": 0.07, "Hf93 4f": 0.44, "Pt72 4f": -0.16, "Hf96 4f": 0.31, "O111 1s": -0.03, "Pt68 4f": -0.01, "O123 1s": 0.1, "O100 1s": 0.13, "O110 1s": -0.27, "Hf117 4f": 0.05}}], "agreement_of_the_functionals_on_the_changes": {"margin": 0.1, "all methods": {"on_each_atom's_sign": {"agree": 2, "disagree": 0}, "on_each_pair's_order": {"agree": 1, "disagree": 0}}, "LAK against r²SCAN": {"on_each_atom's_sign": {"agree": 2, "disagree": 0}, "on_each_pair's_order": {"agree": 1, "disagree": 0}, "mean_difference": 0.04, "mean_absolute_difference_as_percent_of_the_mean_size": 3.3, "mean_absolute_difference_in_changes_between_atoms_as_percent_of_their_mean_size": 5.7}, "PBEsol against r²SCAN": {"on_each_atom's_sign": {"agree": 2, "disagree": 0}, "on_each_pair's_order": {"agree": 1, "disagree": 0}, "mean_difference": -0.08, "mean_absolute_difference_as_percent_of_the_mean_size": 6.7, "mean_absolute_difference_in_changes_between_atoms_as_percent_of_their_mean_size": 5.7}}, "median minutes for one hole on 32 CPUs, with each functional starting from the last one's orbitals": {"PBEsol": 29.2, "r²SCAN": 20.9, "LAK": 24.4}, "run_times": ["single points of the ground state in VASP, in PBEsol, then r²SCAN, then LAK, 2 runs (248 atoms): 4,120 to 7,303 s each on 32 vCPUs (AMD EPYC, Intel Xeon).", "single points with a core hole in VASP, in PBEsol, then r²SCAN, then LAK, 8 runs (248 atoms): 3,486 to 5,380 s each on 32 vCPUs (AMD EPYC, Intel Xeon)."]}